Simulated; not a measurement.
{"subject": "A step of wet etching: the Si–O bond of Si(OSiH₃)F₂–OSiH₃, attacked in water by NH₃, with 3 further water molecules", "context": "The cluster is a free molecule that stands for one site of SiO₂, with no lattice to hold it. The etchant is met in ammonia and the SC-1 clean. Clusters and etchants are crossed systematically, so this needn't be a workable etch, and one step's rate isn't a film's etch rate.", "cluster_smiles": "F[Si:1](F)(O[SiH3])[O:2][SiH3]", "etchant_smiles": "[NH3:3]", "numbered_atoms": "1 is the centre, 2 leaves it, and 3 or an atom like it attacks. Protons on N, O, S and halogens are free to move, so the names are of the starting forms.", "total_charge": 0, "method": {"search": "A learned potential (OrbMol-v2), with a correction for the solvent that we fitted to DFT, searched at random for the complexes, intermediates and saddles, with protons passing directly or by way of the other molecules. It kept only paths on which the named etchant breaks the named bond, though a water may bind the centre too, and which leave the cluster's other bonds whole. So an attack by another of the molecules, on another bond or on a capping group may be faster. Most of that search ran on a quicker network that we taught to copy the potential, which then refined the lowest. All structures are closed shells, so no path by way of radicals, or of the solid's own electrons and holes, was searched.", "structures_and_vibrations": "B3LYP-D4 in PySCF, in a C-PCM continuum of water with SMD's radii (but at least 2 Å for metals), then converged the lowest candidates, followed each saddle downhill to both its ends by relaxations in short steps, and gave the vibrations, by differences of its forces. Its basis is def2-SVP on H to F, and def2-TZVP on heavier atoms without the main groups' f functions, with diffuse functions on N, chalcogens and halogens. Every structure, vibration and energy here is from DFT or beyond. ", "energies": "Final energies are single points by PySCF, in the def2-TZVPD basis with density fitting, in SMD's continuum of water at 25 °C, with SMD18's radii for Br and I and at least 2 Å for each metal. Elements past Kr have def2's scalar-relativistic core potentials, and there is no other relativity, no spin–orbit coupling and no counterpoise correction. The second continuum is C-PCM, with 1.2 times the van der Waals radii (1.32 Å for H, and at least 2.4 Å for metals) and no surface tensions. The values in a vacuum are on the same structures. There most ions with two or more negative charges don't bind their last electrons, which only the basis holds in. CCSD(T) is a composite estimate of its basis limit in a vacuum, with ωB97M-V's solvation energy added: Hartree–Fock in quadruple zeta, MP2's correlation extrapolated from triple and quadruple zeta (both by PySCF), and Psi4's DLPNO-CCSD(T) less its local MP2 in triple zeta, with its normal cut-offs, but for a tight one on pairs and looser ones on triples. The bases are jun-cc-pV(n+d)Z for H, B to F and Al to Cl, cc-pwCVnZ for the d block, and aug-cc-pwCVnZ less its highest diffuse shell for the heavier p block, with core potentials from Cu on. The d block's outer cores and the heavier p block's d shells are correlated, and other cores are frozen. On 14 small reactions of ours, the local approximation was 0.014 eV (0.6% of their mean size) from canonical CCSD(T) on average, and at most 0.04 eV (3%), and bound every complex a little too weakly.", "charges_and_bond_orders": "Charges, Wiberg's bond orders (both in intrinsic atomic orbitals) and frontier levels are ωB97M-V's in SMD. Atoms are numbered by their lines in that point's own structure, and angles are in degrees.", "free_energies": "A free energy adds to each method's energy the zero-point and thermal terms of a rigid rotor and harmonic oscillator, with Grimme's free-rotor entropy for soft modes, at 1 mol/L. Each state is the lowest arrangement that was found for it, with no symmetry number or entropy of conformers, so values are for one bond. Changes of conformer and of hydrogen bonds, the moves of protons away from an intermediate's centre or within the reactants' and products' complexes, and a metal's uptake of water are all taken to be fast.", "barriers_and_rates": "The barrier is the largest rise in free energy along the path, from the separate reactants, their complex, or any intermediate that is reached before that rise's top. B3LYP-D4, with estimated thermal terms, judges which minima off the path are so reached. But where such a minimum seemed deep enough to raise the barrier, and its way in lay within about 30 kJ/mol of that top, ωB97M-V at 25 °C settles it for all methods. Every method's barrier is along the path that is lowest by ωB97M-V, which needn't be its own lowest. Rates are Eyring's, with no tunnelling or recrossing. The continuum is that of pure water at 25 °C at every temperature, which is a rough stand-in for a hot or concentrated bath, and its own entropy is counted in the energy. Bringing molecules together costs a gas's entropy here, so a barrier from the separate reactants probably grows too fast with temperature, by roughly 15 kJ/mol in 100 K, and these rates give no reliable activation energy."}, "known_errors": "These calculations missed their check against measurements, in every method. On 31 measured rates of molecules in water, ωB97M-V's barriers are 13 kJ/mol (17%) off on average, which is over a hundredfold in rate. It orders 49 of 53 clearly different pairs of molecules' rates rightly, but its differences are about as far off as the measured ones are large. Against 19 etch rates of Si, Ge and their compounds, each taken as one site's barrier, it's 27 kJ/mol (30%) off, and orders only 16 of 21 clear pairs rightly, so it doesn't predict selectivities. Its 22 activation energies are 30 kJ/mol (51%) too low on average. No molecule tested an oxidation, fluoride's attack on Si, or any bond of Si or Ge but Si–O, and nothing tested HfO₂, ZrO₂, a low-k film or any III–V compound but AlN. For Si–O bonds, ωB97M-V's barriers are 13 kJ/mol (19%) too high on average for four methylsiloxanes with H₃O⁺ and OH⁻, but 30 (30%) too low against six etch rates of silica. In our own tests, three new searches in place of the one, with an earlier and less thorough way of following them up, moved 102 barriers by 4 kJ/mol (6%) on average, 13 of them by over 10, and by at most 26. Converging and vibrating the structures again in a triple-zeta basis on every atom moved 21 smaller cases' barriers by 1.2 kJ/mol (1.4%) on average, and by at most 4. The forces leave out the grid's response. Adding it, on a finer grid, moved 34 structures' free energies by 0.3 kJ/mol on average (0.4% of a typical barrier), and by at most 3.", "separate_reactants": {"about": "The zero of every level is the cluster alone at 1 mol/L, and the etchant together with its waters at 1 mol/L, each in the continuum.", "cluster": {"centre": "Si2", "centre's_charge": 2.09, "centre's_neighbours": [{"atoms": "Si2–O6", "group": "O(Si), which leaves", "length_ang": 1.59, "bond_order": 0.78, "charge": -1.02, "hydrogen_bonds_accepted": 0}, {"atoms": "Si2–F1", "group": "F", "length_ang": 1.597, "bond_order": 0.64, "charge": -0.58, "hydrogen_bonds_accepted": 0, "angle_from_the_leaving_atom": 109}, {"atoms": "Si2–F3", "group": "F", "length_ang": 1.596, "bond_order": 0.64, "charge": -0.58, "hydrogen_bonds_accepted": 0, "angle_from_the_leaving_atom": 109}, {"atoms": "Si2–O4", "group": "O(Si)", "length_ang": 1.589, "bond_order": 0.78, "charge": -1.02, "hydrogen_bonds_accepted": 0, "angle_from_the_leaving_atom": 115}], "highest_filled_eV": -11.351, "lowest_empty_eV": 0.655, "imaginary_modes_counted_as_real_per_cm": ["36i"]}, "etchant_with_its_waters": {"molecules": "NH₃ + 3 H₂O", "highest_filled_eV": -10.594, "imaginary_modes_counted_as_real_per_cm": ["14i"]}}, "mechanism": "associative: the centre takes a new group, and the bond breaks afterwards", "lowest_path_found": [{"point": "the reactants' complex", "molecules": "Si₃H₆O₂F₂ + NH₃ + 3 H₂O", "free_energy_at_25_C_kJ_per_mol": {"ωB97M-V": 32.6, "PBE0-D3(BJ)": 35.6, "r²SCAN-D4": 31.0, "LC-ωPBE-D3(BJ)": 34.2, "ωB97M-V in C-PCM": 35.5}, "energy_without_thermal_terms_by_ωB97M-V_kJ_per_mol": -30.5, "centre": "Si2", "centre's_charge": 2.06, "centre's_neighbours": [{"atoms": "Si2–O6", "group": "O(Si), which leaves", "length_ang": 1.592, "bond_order": 0.78, "charge": -1.01, "hydrogen_bonds_accepted": 0}, {"atoms": "Si2–F1", "group": "F", "length_ang": 1.598, "bond_order": 0.64, "charge": -0.57, "hydrogen_bonds_accepted": 0, "angle_from_the_leaving_atom": 111}, {"atoms": "Si2–F3", "group": "F", "length_ang": 1.602, "bond_order": 0.64, "charge": -0.58, "hydrogen_bonds_accepted": 0, "angle_from_the_leaving_atom": 107}, {"atoms": "Si2–O4", "group": "O(Si)", "length_ang": 1.585, "bond_order": 0.78, "charge": -1.01, "hydrogen_bonds_accepted": 0, "angle_from_the_leaving_atom": 115}]}, {"point": "saddle 1", "what": "Between the two ends of its descents, Si2–N8 forms.", "unstable_mode_per_cm": "49i", "that_mode_mostly_changes": ["Si2–N8"], "free_energy_at_25_C_kJ_per_mol": {"ωB97M-V": 45.3, "PBE0-D3(BJ)": 52.1, "r²SCAN-D4": 48.8, "LC-ωPBE-D3(BJ)": 49.4, "ωB97M-V in C-PCM": 56.3}, "energy_without_thermal_terms_by_ωB97M-V_kJ_per_mol": -20.7, "centre": "Si2", "centre's_charge": 2.03, "centre's_neighbours": [{"atoms": "Si2–O6", "group": "O(Si), which leaves", "length_ang": 1.598, "bond_order": 0.78, "charge": -1.01, "hydrogen_bonds_accepted": 0}, {"atoms": "Si2–F1", "group": "F", "length_ang": 1.624, "bond_order": 0.6, "charge": -0.58, "hydrogen_bonds_accepted": 1, "angle_from_the_leaving_atom": 103}, {"atoms": "Si2–F3", "group": "F", "length_ang": 1.606, "bond_order": 0.62, "charge": -0.56, "hydrogen_bonds_accepted": 1, "angle_from_the_leaving_atom": 115}, {"atoms": "Si2–O4", "group": "O(Si)", "length_ang": 1.598, "bond_order": 0.77, "charge": -1.01, "hydrogen_bonds_accepted": 0, "angle_from_the_leaving_atom": 120}, {"atoms": "Si2–N8", "group": "NH₃", "length_ang": 2.73, "bond_order": 0.12, "charge": -0.83, "hydrogen_bonds_accepted": 0, "angle_from_the_leaving_atom": 81}]}, {"point": "intermediate 1", "what": "an adduct", "molecules": "Si₃H₉NO₂F₂ + 3 H₂O", "free_energy_at_25_C_kJ_per_mol": {"ωB97M-V": 14.1, "PBE0-D3(BJ)": 18.5, "r²SCAN-D4": 13.3, "LC-ωPBE-D3(BJ)": 14.0, "ωB97M-V in C-PCM": 19.4}, "energy_without_thermal_terms_by_ωB97M-V_kJ_per_mol": -64.3, "centre": "Si2", "centre's_charge": 1.94, "centre's_neighbours": [{"atoms": "Si2–O6", "group": "O(Si), which leaves", "length_ang": 1.644, "bond_order": 0.7, "charge": -1.02, "hydrogen_bonds_accepted": 0}, {"atoms": "Si2–F1", "group": "F", "length_ang": 1.637, "bond_order": 0.59, "charge": -0.59, "hydrogen_bonds_accepted": 0, "angle_from_the_leaving_atom": 118}, {"atoms": "Si2–F3", "group": "F", "length_ang": 1.726, "bond_order": 0.49, "charge": -0.6, "hydrogen_bonds_accepted": 1, "angle_from_the_leaving_atom": 93}, {"atoms": "Si2–O4", "group": "O(Si)", "length_ang": 1.645, "bond_order": 0.7, "charge": -1.02, "hydrogen_bonds_accepted": 0, "angle_from_the_leaving_atom": 121}, {"atoms": "Si2–N8", "group": "NH₃", "length_ang": 1.918, "bond_order": 0.47, "charge": -0.78, "hydrogen_bonds_accepted": 0, "angle_from_the_leaving_atom": 91}]}, {"point": "saddle 2", "what": "Between the two ends of its descents, Si2–O11 forms.", "unstable_mode_per_cm": "83i", "that_mode_mostly_changes": ["Si2–O11"], "free_energy_at_25_C_kJ_per_mol": {"ωB97M-V": 37.6, "PBE0-D3(BJ)": 44.1, "r²SCAN-D4": 37.3, "LC-ωPBE-D3(BJ)": 38.9, "ωB97M-V in C-PCM": 42.3}, "energy_without_thermal_terms_by_ωB97M-V_kJ_per_mol": -43.0, "centre": "Si2", "centre's_charge": 1.94, "centre's_neighbours": [{"atoms": "Si2–O6", "group": "O(Si), which leaves", "length_ang": 1.682, "bond_order": 0.67, "charge": -0.99, "hydrogen_bonds_accepted": 1}, {"atoms": "Si2–F1", "group": "F", "length_ang": 1.697, "bond_order": 0.51, "charge": -0.62, "hydrogen_bonds_accepted": 0, "angle_from_the_leaving_atom": 90}, {"atoms": "Si2–F3", "group": "F", "length_ang": 1.671, "bond_order": 0.54, "charge": -0.62, "hydrogen_bonds_accepted": 0, "angle_from_the_leaving_atom": 90}, {"atoms": "Si2–O4", "group": "O(Si)", "length_ang": 1.644, "bond_order": 0.69, "charge": -1.02, "hydrogen_bonds_accepted": 0, "angle_from_the_leaving_atom": 110}, {"atoms": "Si2–N8", "group": "NH₃", "length_ang": 1.896, "bond_order": 0.5, "charge": -0.77, "hydrogen_bonds_accepted": 0, "angle_from_the_leaving_atom": 146}, {"atoms": "Si2–O11", "group": "OH₂", "length_ang": 2.966, "bond_order": 0.06, "charge": -0.8, "hydrogen_bonds_accepted": 1, "angle_from_the_leaving_atom": 79}]}, {"point": "intermediate 2", "what": "an adduct", "molecules": "Si₃H₁₁NO₃F₂ + 2 H₂O", "free_energy_at_25_C_kJ_per_mol": {"ωB97M-V": 19.3, "PBE0-D3(BJ)": 27.7, "r²SCAN-D4": 16.6, "LC-ωPBE-D3(BJ)": 19.4, "ωB97M-V in C-PCM": 25.6}, "energy_without_thermal_terms_by_ωB97M-V_kJ_per_mol": -71.5, "centre": "Si2", "centre's_charge": 1.89, "centre's_neighbours": [{"atoms": "Si2–O6", "group": "O(Si), which leaves", "length_ang": 1.731, "bond_order": 0.58, "charge": -0.99, "hydrogen_bonds_accepted": 1}, {"atoms": "Si2–F1", "group": "F", "length_ang": 1.699, "bond_order": 0.5, "charge": -0.63, "hydrogen_bonds_accepted": 0, "angle_from_the_leaving_atom": 93}, {"atoms": "Si2–F3", "group": "F", "length_ang": 1.683, "bond_order": 0.51, "charge": -0.64, "hydrogen_bonds_accepted": 0, "angle_from_the_leaving_atom": 92}, {"atoms": "Si2–O4", "group": "O(Si)", "length_ang": 1.705, "bond_order": 0.61, "charge": -1.03, "hydrogen_bonds_accepted": 0, "angle_from_the_leaving_atom": 97}, {"atoms": "Si2–N8", "group": "NH₃", "length_ang": 1.943, "bond_order": 0.45, "charge": -0.75, "hydrogen_bonds_accepted": 0, "angle_from_the_leaving_atom": 175}, {"atoms": "Si2–O11", "group": "OH₂", "length_ang": 1.959, "bond_order": 0.36, "charge": -0.7, "hydrogen_bonds_accepted": 0, "angle_from_the_leaving_atom": 90}]}, {"point": "saddle 3", "what": "Between the two ends of its descents, H23 moves from O9 to O10, H25 moves from O10 to O6 and H26 moves from O11 to O9.", "unstable_mode_per_cm": "499i", "that_mode_mostly_changes": ["O9–H23", "O10–H23"], "free_energy_at_25_C_kJ_per_mol": {"ωB97M-V": 49.2, "PBE0-D3(BJ)": 48.9, "r²SCAN-D4": 35.1, "LC-ωPBE-D3(BJ)": 43.3, "ωB97M-V in C-PCM": 57.7}, "energy_without_thermal_terms_by_ωB97M-V_kJ_per_mol": -34.4, "centre": "Si2", "centre's_charge": 1.88, "centre's_neighbours": [{"atoms": "Si2–O6", "group": "O(Si), which leaves", "length_ang": 1.793, "bond_order": 0.5, "charge": -0.99, "hydrogen_bonds_accepted": 1}, {"atoms": "Si2–F1", "group": "F", "length_ang": 1.699, "bond_order": 0.5, "charge": -0.65, "hydrogen_bonds_accepted": 0, "angle_from_the_leaving_atom": 89}, {"atoms": "Si2–F3", "group": "F", "length_ang": 1.72, "bond_order": 0.49, "charge": -0.64, "hydrogen_bonds_accepted": 0, "angle_from_the_leaving_atom": 173}, {"atoms": "Si2–O4", "group": "O(Si)", "length_ang": 1.736, "bond_order": 0.55, "charge": -1.03, "hydrogen_bonds_accepted": 0, "angle_from_the_leaving_atom": 89}, {"atoms": "Si2–N8", "group": "NH₃", "length_ang": 1.978, "bond_order": 0.42, "charge": -0.75, "hydrogen_bonds_accepted": 0, "angle_from_the_leaving_atom": 87}, {"atoms": "Si2–O11", "group": "OH", "length_ang": 1.762, "bond_order": 0.56, "charge": -0.86, "hydrogen_bonds_accepted": 1, "angle_from_the_leaving_atom": 94}], "other_changing_bonds": [{"atoms": "O6–H25", "length_ang": 1.519, "bond_order": 0.18}, {"atoms": "O9–H23", "length_ang": 1.266, "bond_order": 0.37}, {"atoms": "O9–H26", "length_ang": 1.034, "bond_order": 0.64}, {"atoms": "O10–H23", "length_ang": 1.16, "bond_order": 0.47}, {"atoms": "O10–H25", "length_ang": 1.036, "bond_order": 0.64}, {"atoms": "O11–H26", "length_ang": 1.518, "bond_order": 0.2}]}, {"point": "intermediate 3", "what": "an adduct", "molecules": "Si₃H₁₁NO₃F₂ + 2 H₂O", "free_energy_at_25_C_kJ_per_mol": {"ωB97M-V": 42.2, "PBE0-D3(BJ)": 47.5, "r²SCAN-D4": 39.2, "LC-ωPBE-D3(BJ)": 39.4, "ωB97M-V in C-PCM": 46.2}, "energy_without_thermal_terms_by_ωB97M-V_kJ_per_mol": -47.9, "centre": "Si2", "centre's_charge": 1.9, "centre's_neighbours": [{"atoms": "Si2–O6", "group": "OH(Si), which leaves", "length_ang": 1.915, "bond_order": 0.37, "charge": -0.84, "hydrogen_bonds_accepted": 0}, {"atoms": "Si2–F1", "group": "F", "length_ang": 1.684, "bond_order": 0.52, "charge": -0.64, "hydrogen_bonds_accepted": 0, "angle_from_the_leaving_atom": 87}, {"atoms": "Si2–F3", "group": "F", "length_ang": 1.691, "bond_order": 0.52, "charge": -0.63, "hydrogen_bonds_accepted": 0, "angle_from_the_leaving_atom": 172}, {"atoms": "Si2–O4", "group": "O(Si)", "length_ang": 1.721, "bond_order": 0.56, "charge": -1.03, "hydrogen_bonds_accepted": 0, "angle_from_the_leaving_atom": 84}, {"atoms": "Si2–N8", "group": "NH₃", "length_ang": 1.968, "bond_order": 0.44, "charge": -0.75, "hydrogen_bonds_accepted": 0, "angle_from_the_leaving_atom": 85}, {"atoms": "Si2–O11", "group": "OH", "length_ang": 1.729, "bond_order": 0.61, "charge": -0.88, "hydrogen_bonds_accepted": 1, "angle_from_the_leaving_atom": 92}]}, {"point": "saddle 4", "what": "Between the two ends of its descents, Si2–O6 breaks.", "unstable_mode_per_cm": "48i", "that_mode_mostly_changes": ["Si2–O6"], "free_energy_at_25_C_kJ_per_mol": {"ωB97M-V": 46.7, "PBE0-D3(BJ)": 51.8, "r²SCAN-D4": 43.5, "LC-ωPBE-D3(BJ)": 48.2, "ωB97M-V in C-PCM": 50.6}, "energy_without_thermal_terms_by_ωB97M-V_kJ_per_mol": -36.2, "centre": "Si2", "centre's_charge": 1.94, "centre's_neighbours": [{"atoms": "Si2–O6", "group": "OH(Si), which leaves", "length_ang": 2.776, "bond_order": 0.07, "charge": -0.91, "hydrogen_bonds_accepted": 0}, {"atoms": "Si2–F1", "group": "F", "length_ang": 1.678, "bond_order": 0.53, "charge": -0.62, "hydrogen_bonds_accepted": 0, "angle_from_the_leaving_atom": 78}, {"atoms": "Si2–F3", "group": "F", "length_ang": 1.673, "bond_order": 0.53, "charge": -0.62, "hydrogen_bonds_accepted": 0, "angle_from_the_leaving_atom": 81}, {"atoms": "Si2–O4", "group": "O(Si)", "length_ang": 1.651, "bond_order": 0.68, "charge": -1.03, "hydrogen_bonds_accepted": 0, "angle_from_the_leaving_atom": 169}, {"atoms": "Si2–N8", "group": "NH₃", "length_ang": 1.909, "bond_order": 0.49, "charge": -0.76, "hydrogen_bonds_accepted": 0, "angle_from_the_leaving_atom": 71}, {"atoms": "Si2–O9", "group": "OH", "length_ang": 1.691, "bond_order": 0.68, "charge": -0.86, "hydrogen_bonds_accepted": 1, "angle_from_the_leaving_atom": 82}]}, {"point": "the products' complex", "molecules": "Si₂H₇NO₂F₂ + SiH₄O + 2 H₂O", "free_energy_at_25_C_kJ_per_mol": {"ωB97M-V": 23.0, "PBE0-D3(BJ)": 23.0, "r²SCAN-D4": 19.7, "LC-ωPBE-D3(BJ)": 21.6, "ωB97M-V in C-PCM": 28.8}, "energy_without_thermal_terms_by_ωB97M-V_kJ_per_mol": -59.0, "centre": "Si2", "centre's_charge": 1.96, "centre's_neighbours": [{"atoms": "Si2–O6", "group": "OH(Si), which leaves", "length_ang": 3.755, "bond_order": 0, "charge": -0.9, "hydrogen_bonds_accepted": 1}, {"atoms": "Si2–F1", "group": "F", "length_ang": 1.69, "bond_order": 0.53, "charge": -0.62, "hydrogen_bonds_accepted": 0}, {"atoms": "Si2–F3", "group": "F", "length_ang": 1.639, "bond_order": 0.59, "charge": -0.6, "hydrogen_bonds_accepted": 0}, {"atoms": "Si2–O4", "group": "O(Si)", "length_ang": 1.65, "bond_order": 0.69, "charge": -1.03, "hydrogen_bonds_accepted": 0}, {"atoms": "Si2–N8", "group": "NH₃", "length_ang": 1.956, "bond_order": 0.43, "charge": -0.77, "hydrogen_bonds_accepted": 0}, {"atoms": "Si2–O9", "group": "OH", "length_ang": 1.654, "bond_order": 0.72, "charge": -0.9, "hydrogen_bonds_accepted": 1}], "imaginary_modes_counted_as_real_per_cm": ["12i"]}], "barrier": {"at_25_C_kJ_per_mol": {"ωB97M-V": 65.1, "PBE0-D3(BJ)": 63.7, "r²SCAN-D4": 68.9, "LC-ωPBE-D3(BJ)": 64.8, "ωB97M-V in C-PCM": 71.6}, "range_over_the_methods_kJ_per_mol": 7.9, "that_range_as_percent_of_ωB97M-V's_barrier": 12, "by_ωB97M-V_it_runs": "from intermediate 4, a side well that is reached more easily than that top, to saddle 3", "its_parts_by_ωB97M-V_kJ_per_mol": {"energy_in_a_vacuum": 48.6, "the_continuum": 14.7, "zero_point_energy": -7.8, "thermal_enthalpy": -7.0, "minus_T_times_entropy": 16.6}, "the_same_rise_by_the_structures'_B3LYP-D4_kJ_per_mol": 66.6}, "rates": [{"celsius": 25, "barrier_by_ωB97M-V_kJ_per_mol": 65.1, "log10_of_the_rate_per_second_with_1_mol_per_L_of_etchant": {"ωB97M-V": 1.4, "PBE0-D3(BJ)": 1.6, "r²SCAN-D4": 0.7, "LC-ωPBE-D3(BJ)": 1.4, "ωB97M-V in C-PCM": 0.3}, "log10_of_the_dilute_rate_constant_from_the_separate_reactants_by_ωB97M-V_L_per_mol_s": 4.2}, {"celsius": 80, "barrier_by_ωB97M-V_kJ_per_mol": 67.9, "log10_of_the_rate_per_second_with_1_mol_per_L_of_etchant": {"ωB97M-V": 2.8, "PBE0-D3(BJ)": 3.3, "r²SCAN-D4": 2.9, "LC-ωPBE-D3(BJ)": 3.3, "ωB97M-V in C-PCM": 1.9}}], "other_minima": [{"point": "intermediate 4", "what": "an adduct", "molecules": "Si₃H₇O₃F₂⁻ + NH₄⁺ + 2 H₂O", "free_energy_at_25_C_kJ_per_mol": {"ωB97M-V": -15.9, "PBE0-D3(BJ)": -11.5, "r²SCAN-D4": -20.2, "LC-ωPBE-D3(BJ)": -15.4, "ωB97M-V in C-PCM": -13.9}, "energy_without_thermal_terms_by_ωB97M-V_kJ_per_mol": -97.7, "centre": "Si2", "centre's_charge": 1.94, "centre's_neighbours": [{"atoms": "Si2–O6", "group": "O(Si), which leaves", "length_ang": 1.663, "bond_order": 0.68, "charge": -1.02, "hydrogen_bonds_accepted": 0}, {"atoms": "Si2–F1", "group": "F", "length_ang": 1.694, "bond_order": 0.5, "charge": -0.65, "hydrogen_bonds_accepted": 0, "angle_from_the_leaving_atom": 91}, {"atoms": "Si2–F3", "group": "F", "length_ang": 1.75, "bond_order": 0.46, "charge": -0.64, "hydrogen_bonds_accepted": 0, "angle_from_the_leaving_atom": 91}, {"atoms": "Si2–O4", "group": "O(Si)", "length_ang": 1.681, "bond_order": 0.64, "charge": -1.01, "hydrogen_bonds_accepted": 1, "angle_from_the_leaving_atom": 118}, {"atoms": "Si2–O9", "group": "OH", "length_ang": 1.679, "bond_order": 0.69, "charge": -0.87, "hydrogen_bonds_accepted": 1, "angle_from_the_leaving_atom": 121}]}], "ways_into_side_wells": [{"from": "the reactants' complex", "to": "intermediate 4", "point": "saddle 5", "what": "Between the two ends of its descents, Si2–O11 forms and H24 moves from O11 to N8.", "unstable_mode_per_cm": "180i", "that_mode_mostly_changes": ["Si2–O11"], "free_energy_at_25_C_kJ_per_mol": {"ωB97M-V": 38.5, "PBE0-D3(BJ)": 43.0, "r²SCAN-D4": 37.5, "LC-ωPBE-D3(BJ)": 41.0, "ωB97M-V in C-PCM": 43.9}, "energy_without_thermal_terms_by_ωB97M-V_kJ_per_mol": -24.8, "centre": "Si2", "centre's_charge": 2.01, "centre's_neighbours": [{"atoms": "Si2–O6", "group": "O(Si), which leaves", "length_ang": 1.612, "bond_order": 0.74, "charge": -1.01, "hydrogen_bonds_accepted": 0}, {"atoms": "Si2–F1", "group": "F", "length_ang": 1.61, "bond_order": 0.63, "charge": -0.58, "hydrogen_bonds_accepted": 0, "angle_from_the_leaving_atom": 117}, {"atoms": "Si2–F3", "group": "F", "length_ang": 1.638, "bond_order": 0.58, "charge": -0.61, "hydrogen_bonds_accepted": 0, "angle_from_the_leaving_atom": 99}, {"atoms": "Si2–O4", "group": "O(Si)", "length_ang": 1.612, "bond_order": 0.74, "charge": -1.01, "hydrogen_bonds_accepted": 0, "angle_from_the_leaving_atom": 121}, {"atoms": "Si2–O11", "group": "OH₂", "length_ang": 2.299, "bond_order": 0.21, "charge": -0.74, "hydrogen_bonds_accepted": 1, "angle_from_the_leaving_atom": 83}], "other_changing_bonds": [{"atoms": "O11–H24", "length_ang": 1.024, "bond_order": 0.67}]}], "net_reaction": {"about": "That bond's reaction with the neutral reagent, between separate molecules in the continuum with no explicit water, each at 1 mol/L but for water, which is pure. Against eight measured equilibria, ωB97M-V's net reactions are 28 kJ/mol (109%) too favourable for the four in which HF replaces a borate's OH, and 6 (47%) off on average for the rest.", "smiles": "F[Si](F)(O[SiH3])O[SiH3] + N >> N[Si](F)(F)O[SiH3] + O[SiH3]", "free_energy_at_25_C_kJ_per_mol": {"ωB97M-V": 40.4, "PBE0-D3(BJ)": 39.3, "r²SCAN-D4": 42.3, "LC-ωPBE-D3(BJ)": 39.4, "CCSD(T)": 44.4, "ωB97M-V in C-PCM": 47.1}, "energy_without_thermal_terms_by_ωB97M-V_kJ_per_mol": 44.6}, "other_saddles_or_held_points": {"about": "These are the structures' own B3LYP-D4 energies, with no thermal terms, above the reactants' complex. None is on the paths above.", "list": [{"between": ["intermediate 3", "an adduct"], "is_a_saddle": true, "energy_kJ_per_mol": 4.2, "changing_bonds_ang": ["O–H 1.29", "O–H 1.15"]}, {"between": ["intermediate 2", "an adduct"], "is_a_saddle": true, "energy_kJ_per_mol": 5.3, "changing_bonds_ang": ["O–H 1.52", "O–H 1.15", "O–H 1.03", "O–H 1.27", "O–H 1.03", "O–H 1.52"]}, {"between": ["intermediate 2", "an adduct"], "is_a_saddle": true, "energy_kJ_per_mol": 5.4, "changing_bonds_ang": ["O–H 1.52", "O–H 1.03", "O–H 1.27", "O–H 1.16"]}, {"between": ["an adduct", "an adduct"], "is_a_saddle": true, "energy_kJ_per_mol": 6.4, "changing_bonds_ang": ["O–H 1.25", "O–H 1.17"]}, {"between": ["the reactants' complex", "an adduct"], "is_a_saddle": true, "energy_kJ_per_mol": 10.6, "changing_bonds_ang": ["Si–O 2.31"]}, {"between": ["intermediate 2", "an adduct"], "is_a_saddle": true, "energy_kJ_per_mol": 36.1, "changing_bonds_ang": ["Si–N 3.03"]}]}, "starts_in_the_search": 9634, "series": ["Si–OSiH₃, with F or OSiH₃ on the centre, in which what changes is the number of OSiH₃ groups on the centre", "Si(OSiH₃)–OSiH₃, with OH or F on the centre, in which what changes is the number of F groups on the centre", "Si(OSiH₃)F₂–OSiH₃ with each etchant"], "structures_ang": {"the separate cluster": ["F 0.261 2.665 0.626", "Si -0.542 1.388 0.104", "F -1.991 1.951 -0.260", "O 0.155 0.840 -1.214", "Si 0.895 -0.224 -2.245", "O -0.681 0.331 1.283", "Si -0.407 -1.057 2.145", "H 0.279 -0.064 -3.579", "H 0.693 -1.600 -1.737", "H 2.336 0.105 -2.293", "H 0.588 -1.880 1.422", "H 0.105 -0.674 3.479", "H -1.691 -1.781 2.269"], "the reactants' complex": ["F -0.848 0.601 2.718", "Si -0.563 1.308 1.314", "F -1.172 2.778 1.499", "O -1.349 0.577 0.147", "Si -2.553 -0.026 -0.807", "O 1.001 1.475 1.068", "Si 2.565 0.951 1.239", "N 0.742 1.191 -2.430", "O 0.646 -1.606 1.033", "O 0.937 -1.426 -1.654", "O -1.878 -2.439 1.748", "H -3.781 -0.194 0.003", "H -2.115 -1.321 -1.364", "H -2.796 0.942 -1.901", "H 2.955 0.151 0.061", "H 3.402 2.170 1.312", "H 2.707 0.172 2.487", "H 0.941 1.824 -1.653", "H 0.846 -0.463 -1.948", "H -0.973 -2.137 1.492", "H -0.184 1.445 -2.782", "H 1.331 -2.217 1.339", "H 1.406 1.420 -3.173", "H 0.205 -1.890 -2.087", "H 0.755 -1.566 0.046", "H -2.229 -1.719 2.293"], "saddle 1": ["F 1.962 -1.718 0.243", "Si 1.080 -0.403 0.604", "F 1.724 0.616 -0.458", "O -0.404 -0.877 0.252", "Si -2.039 -0.624 0.261", "O 1.483 -0.118 2.125", "Si 1.164 0.653 3.556", "N -0.203 1.986 0.923", "O -0.583 -1.360 -3.365", "O 1.245 -3.134 -2.269", "O -0.074 1.283 -2.710", "H -2.478 -0.260 1.627", "H -2.670 -1.893 -0.158", "H -2.383 0.455 -0.691", "H 1.593 2.066 3.464", "H 1.942 -0.049 4.599", "H -0.283 0.575 3.855", "H -0.577 2.233 0.004", "H -0.952 2.169 1.595", "H 0.530 2.673 1.117", "H -1.505 -1.548 -3.133", "H -0.441 -0.417 -3.112", "H 1.535 -2.763 -1.420", "H 0.588 -2.485 -2.612", "H -0.855 1.670 -2.286", "H 0.601 1.271 -2.011"], "intermediate 1": ["F 0.213 1.357 1.210", "Si -0.743 0.583 0.129", "F 0.176 1.309 -1.139", "O -0.381 -0.938 -0.385", "Si 0.270 -1.675 -1.709", "O -2.137 1.316 -0.343", "Si -2.640 2.253 -1.607", "N -1.634 -0.187 1.642", "O 0.615 -1.478 2.948", "O 2.870 1.171 -0.429", "O 2.780 -1.006 1.292", "H 1.708 -1.349 -1.850", "H 0.115 -3.134 -1.512", "H -0.452 -1.262 -2.937", "H -4.095 2.466 -1.432", "H -2.393 1.566 -2.897", "H -1.945 3.563 -1.599", "H -0.950 -0.732 2.202", "H -2.387 -0.823 1.365", "H -2.050 0.516 2.261", "H 1.373 -1.316 2.336", "H 0.564 -2.442 3.032", "H 3.406 0.959 -1.208", "H 1.966 1.307 -0.777", "H 2.793 -0.241 0.668", "H 2.956 -1.781 0.738"], "saddle 2": ["F -1.621 -0.972 0.482", "Si -0.004 -0.875 -0.023", "F 1.352 -0.506 -0.928", "O 0.602 -2.147 0.824", "Si 0.093 -3.198 1.983", "O 0.187 0.554 0.843", "Si -0.818 1.360 1.883", "N -0.648 -1.677 -1.616", "O 2.257 2.251 0.101", "O 0.745 2.996 -2.072", "O -1.222 1.077 -1.896", "H 1.239 -4.069 2.330", "H -1.024 -4.033 1.476", "H -0.357 -2.467 3.193", "H -2.021 1.870 1.184", "H -1.227 0.498 3.016", "H -0.038 2.508 2.402", "H -1.394 -2.360 -1.450", "H -1.040 -0.925 -2.201", "H 0.091 -2.136 -2.157", "H 1.369 2.765 -1.340", "H 1.629 1.541 0.366", "H -0.532 1.782 -1.966", "H 1.260 2.891 -2.886", "H 3.073 1.787 -0.142", "H -1.950 1.487 -1.406"], "intermediate 2": ["F -0.269 -0.914 2.022", "Si 0.596 -0.331 0.681", "F 1.465 -0.125 -0.746", "O 1.211 1.051 1.468", "Si 1.004 2.651 1.229", "O -0.806 0.432 0.012", "Si -2.340 0.547 0.586", "N 2.112 -1.337 1.364", "O -0.445 -1.883 -2.693", "O -0.789 0.820 -2.691", "O 0.065 -2.027 -0.142", "H 1.997 3.372 2.066", "H 1.219 3.038 -0.191", "H -0.353 3.108 1.628", "H -2.997 -0.784 0.652", "H -3.099 1.399 -0.363", "H -2.398 1.170 1.931", "H 2.086 -2.328 1.111", "H 2.159 -1.288 2.385", "H 2.995 -0.961 1.007", "H -0.003 1.291 -3.005", "H -0.603 -0.913 -2.830", "H -1.274 -2.320 -2.943", "H -0.699 0.790 -1.707", "H -0.676 -2.468 0.304", "H -0.156 -1.991 -1.133"], "saddle 3": ["F 2.054 -0.257 -0.491", "Si 0.412 0.083 -0.768", "F 0.689 0.042 -2.465", "O -1.247 0.535 -1.005", "Si -2.190 0.818 -2.299", "O 0.192 0.333 0.994", "Si -1.198 0.838 1.721", "N 0.955 1.984 -0.857", "O 1.313 -3.029 1.040", "O 1.814 -1.072 2.366", "O 0.067 -1.643 -0.696", "H -1.685 1.946 -3.129", "H -3.546 1.182 -1.810", "H -2.325 -0.375 -3.178", "H -0.886 0.887 3.176", "H -2.337 -0.096 1.548", "H -1.602 2.203 1.305", "H 1.392 2.210 -1.754", "H 0.165 2.624 -0.742", "H 1.632 2.214 -0.126", "H 2.107 -3.414 0.635", "H -0.882 -1.829 -0.693", "H 1.637 -2.069 1.799", "H 1.484 -1.158 3.276", "H 1.181 -0.423 1.864", "H 0.803 -2.533 0.289"], "intermediate 3": ["F 2.080 -0.294 -0.547", "Si 0.473 0.065 -0.898", "F 0.730 0.081 -2.570", "O -1.163 0.590 -1.005", "Si -2.259 0.877 -2.178", "O 0.206 0.303 0.983", "Si -1.287 0.728 1.660", "N 1.061 1.942 -0.871", "O 1.284 -3.137 1.063", "O 1.872 -0.927 2.467", "O 0.091 -1.619 -0.798", "H -1.836 1.998 -3.059", "H -3.540 1.246 -1.525", "H -2.485 -0.324 -3.025", "H -1.013 0.690 3.118", "H -2.342 -0.255 1.348", "H -1.656 2.101 1.272", "H 1.678 2.142 -1.663", "H 0.283 2.605 -0.926", "H 1.586 2.172 -0.022", "H 2.034 -3.590 0.650", "H -0.858 -1.799 -0.846", "H 1.743 -1.827 2.056", "H 1.564 -1.008 3.383", "H 0.898 -0.144 1.607", "H 0.854 -2.614 0.329"], "saddle 4": ["F -0.610 -2.005 0.639", "Si 0.109 -0.968 -0.466", "F 0.408 0.452 -1.298", "O 0.795 -2.078 -1.477", "Si 1.704 -2.119 -2.843", "O -1.482 0.767 1.005", "Si -1.826 0.281 2.548", "N -1.625 -0.877 -1.260", "O 1.269 -0.502 0.672", "O 2.178 2.019 1.051", "O -0.273 3.105 0.641", "H 2.977 -1.379 -2.653", "H 2.002 -3.538 -3.147", "H 0.964 -1.518 -3.981", "H -2.821 -0.810 2.457", "H -2.396 1.413 3.324", "H -0.616 -0.208 3.256", "H -1.597 -0.553 -2.232", "H 2.832 2.213 0.362", "H -2.193 -0.207 -0.727", "H -2.114 -1.777 -1.243", "H 1.276 -1.034 1.480", "H 1.895 1.083 0.884", "H 0.667 2.822 0.796", "H -0.465 3.755 1.334", "H -1.059 1.665 0.876"], "the products' complex": ["F 1.223 1.539 1.576", "Si 1.762 0.516 0.343", "F 3.316 0.791 0.786", "O 1.110 1.429 -0.868", "Si 0.273 2.851 -0.962", "O -1.261 -1.533 -0.533", "Si -1.667 -0.735 -1.930", "N 2.524 -0.647 -1.032", "O 0.939 -0.805 0.900", "O -0.564 -0.700 3.120", "O -2.801 -1.551 1.781", "H -0.958 2.806 -0.140", "H -0.092 3.042 -2.385", "H 1.124 3.980 -0.515", "H -0.544 -0.775 -2.900", "H -2.846 -1.442 -2.478", "H -2.018 0.681 -1.660", "H 1.815 -1.080 -1.632", "H -0.419 -1.300 -0.063", "H 3.154 -0.133 -1.656", "H 0.440 -0.707 1.759", "H -3.488 -0.869 1.716", "H 3.071 -1.414 -0.628", "H -0.312 -1.378 3.766", "H -1.420 -1.013 2.734", "H -2.361 -1.554 0.900"], "intermediate 4": ["F 0.122 0.867 -1.192", "Si 0.398 0.896 0.480", "F 0.719 0.869 2.199", "O -0.879 -0.172 0.714", "Si -1.544 -0.801 2.094", "O 0.077 2.526 0.546", "Si 0.055 3.641 1.757", "N -1.786 -1.221 -1.761", "O 1.952 0.327 0.196", "O 2.623 -1.063 -2.043", "O 0.457 -2.536 -2.783", "H -0.585 -1.665 2.822", "H -2.687 -1.632 1.642", "H -2.047 0.265 2.991", "H -0.323 4.936 1.140", "H 1.389 3.789 2.391", "H -0.946 3.301 2.797", "H -1.507 -0.792 -0.854", "H -2.564 -1.874 -1.620", "H 2.411 -0.561 -1.215", "H -0.959 -1.732 -2.162", "H 2.470 0.166 0.998", "H -2.080 -0.483 -2.408", "H 1.267 -2.039 -2.496", "H 3.407 -1.589 -1.828", "H 0.557 -3.423 -2.405"], "saddle 5": ["F -2.124 -0.059 -1.433", "Si -0.734 -0.865 -1.538", "F -1.183 -1.780 -2.820", "O 0.508 -0.079 -2.200", "Si 1.998 0.614 -2.047", "O -0.485 -2.035 -0.457", "Si 0.403 -2.666 0.782", "N -2.183 -0.033 2.092", "O 1.956 0.750 1.885", "O -0.733 3.095 -0.525", "O -0.297 0.496 0.262", "H 1.862 2.013 -1.582", "H 2.630 0.593 -3.386", "H 2.819 -0.160 -1.089", "H 1.822 -2.269 0.635", "H -0.124 -2.188 2.079", "H 0.281 -4.139 0.706", "H -1.794 -0.174 3.027", "H -2.686 -0.891 1.851", "H -2.884 0.707 2.172", "H 0.052 3.400 -1.007", "H 2.623 0.151 1.519", "H 1.178 0.641 1.291", "H -1.012 0.313 0.972", "H -0.449 1.435 -0.008", "H -1.447 3.129 -1.181"]}, "run_times": ["search by a learned potential (OrbMol-v2) plus a model of solvation (26 atoms): 902 s on 32 vCPUs (AMD EPYC).", "convergence of saddles, with the descents to their ends, by B3LYP-D4 in C-PCM water, in PySCF, 10 runs (26 atoms): 338 to 941 s each on 8 vCPUs (AMD EPYC, Intel Xeon).", "relaxation of the lowest candidates by B3LYP-D4 in C-PCM water, in PySCF, 6 runs (26 atoms): 405 to 965 s each on 8 vCPUs (AMD EPYC).", "vibrations by B3LYP-D4 in C-PCM water, in PySCF, 12 runs (13 to 26 atoms): 110 to 1,139 s each on 16 vCPUs (AMD EPYC, Intel Xeon).", "def2-TZVPD single points in PySCF, in four functionals in SMD water, and in ωB97M-V also in C-PCM and a vacuum, 16 runs (4 to 26 atoms): 14 to 945 s each on 4 vCPUs (AMD EPYC, Intel Xeon).", "search by a learned potential (OrbMol-v2) plus a model of solvation, 4 runs (11 to 13 atoms): 112 to 248 s each on 16 vCPUs (AMD EPYC).", "relaxation of the lowest candidates by B3LYP-D4 in C-PCM water, in PySCF, 5 runs (4 to 13 atoms): 17 to 272 s each on 4 vCPUs (AMD EPYC, Intel Xeon).", "vibrations by B3LYP-D4 in C-PCM water, in PySCF, 4 runs (4 to 13 atoms): 12 to 175 s each on 4 vCPUs (AMD EPYC).", "search by a learned potential (OrbMol-v2) plus a model of solvation, 2 runs (4 to 6 atoms): 14 to 18 s each on 4 vCPUs (AMD EPYC)."]}